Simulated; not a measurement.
{"formula": "BaVOF5", "space_group": "Pbcm", "property": "electric field gradients and quadrupole couplings", "method": {"name": "r²SCAN", "program": "dft", "known_error": "In our tests on 74 crystals, 83 quadrupole couplings of various elements lay typically 10% from the measured ones, and within 25% four times in five, though small ones can be far off."}, "notes": ["The gradients are for atoms at rest. Vzz is the tensor's principal value of largest size. A coupling is the size of eQVzz/h, for the isotope's tabulated quadrupole moment Q (Stone, IAEA, INDC(NDS)-0833, 2021). A site's number counts its element's sites in the structure's order.", "The remaining notes are on the crystal's structure and ground state.", "In our tests on thirteen oxides of pentavalent V, the gap in r²SCAN was from 13% narrower than the measured one to 30% wider, and more often wider."], "values": {"sites": {"Ba": {"Vzz_1e21_V_per_m2": -15.9, "asymmetry": 0.29, "isotope": "137Ba", "quadrupole_coupling_size_MHz": 90.9, "highest_NQR_line_MHz": 46.1}, "V": {"Vzz_1e21_V_per_m2": -7.53, "asymmetry": 0.09, "Vzz_axis": "towards a neighbouring O", "isotope": "51V", "quadrupole_coupling_size_MHz": 9.47, "highest_NQR_line_MHz": 2.03}, "O": {"Vzz_1e21_V_per_m2": -3.7, "asymmetry": 0.07, "isotope": "17O", "quadrupole_coupling_size_MHz": 2.29, "highest_NQR_line_MHz": 0.687}, "F1": {"Vzz_1e21_V_per_m2": 4.1, "asymmetry": 0.79}, "F2": {"Vzz_1e21_V_per_m2": 8.54, "asymmetry": 0.54}, "F3": {"Vzz_1e21_V_per_m2": 8.28, "asymmetry": 0.38}}}, "structure": {"cell": {"a": 4.912, "b": 9.935, "c": 9.81}, "sites": [["Ba", "4c", -0.0149, 0.25, 0], ["V", "4d", 0.4073, 0.5506, 0.25], ["O", "4d", 0.3494, 0.9476, 0.25], ["F", "4d", 0.0769, 0.6843, 0.25], ["F", "8e", 0.1979, 0.0268, 0.6157], ["F", "8e", 0.4728, 0.1683, 0.1179]], "relaxed_in": "r²SCAN", "starting_structure": "a guess, made by putting other elements into another crystal's structure, and relaxing or resizing it with learned potentials"}, "ground_state": {"method": "r²SCAN", "program": "dft", "energy_above_hull_meV_per_atom": 0, "magnetic_order": "none"}, "notes_on_the_results": {"notes": ["Among the atoms of V, Vzz lies along 2 different directions.", "By Löwdin's projections, V's d orbitals hold 3.04 electrons, and dxy + dx²−y² − (dxz + dyz)/2 − dz² is −0.48, with z along the axis of Vzz. These counts move charge from anions to cations, so they compare only between sites with like neighbours, and to about 0.03 electron. A positive imbalance makes Vzz more positive, but uneven p orbitals, which aren't counted, often outweigh it."]}, "run_times": {"this_property": ["r²SCAN single point with electric field gradients (32 atoms, 90 k-points): 15 s on 16 vCPUs (AMD EPYC).", "r²SCAN single point (32 atoms, 90 k-points): 18 s on 16 vCPUs (AMD EPYC).", "Together these used 8.8 vCPU-minutes."]}}